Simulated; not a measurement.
{"formula": "Mg3B7O13Br", "space_group": "F-43c", "property": "refractive index and optical absorption", "method": {"name": "r²SCAN by independent particles, moved to HSE06's gap, without excitons, local fields, phonons or spin–orbit coupling", "program": "dft", "known_error": "In our tests on 54 crystals with direct gaps over 1.2 eV, it missed the refractive index measured below the gap by 3% on average, while Abbe numbers were about a quarter too high, and absorption near the edge was often only half the measured."}, "notes": ["The onsets share the error of HSE06's gap. In our tests on 19 crystals other than halides to which it gave over 6 eV, HSE06 missed the measured gap, mostly an edge of absorption, by 0.65 eV on average, and was usually too narrow.", "The remaining notes are on the crystal's structure and ground state.", "The gap in r²SCAN is typically 20 to 30% too narrow, by our tests."], "structure": {"cell": {"a": 12.076}, "sites": [["Mg", "24c", 0, 0.25, 0.25], ["B", "24d", 0.25, 0, 0], ["B", "32e", 0.0803, 0.0803, 0.0803], ["O", "8a", 0, 0, 0], ["O", "96h", 0.0199, 0.0978, 0.1806], ["Br", "8b", 0.25, 0.25, 0.25]], "relaxed_in": "r²SCAN", "starting_structure": "a calculated one from the Materials Project"}, "values": {"refractive_index_at_long_wavelengths": 1.68, "electronic_permittivity": 2.84, "refractive_index_at_589_nm": 1.7, "abbe_number": 80, "onset_of_direct_absorption_at_1_per_μm_eV": 8.04, "onset_above_band_gap_eV": 0.13, "onset_of_direct_absorption_at_10_per_μm_eV": 8.37, "direct_absorption_at_589_nm_per_μm": 0, "efficiency_of_an_ideal_solar_cell_0.5_μm_thick_by_direct_absorption_percent": 0.0}, "ground_state": {"method": "r²SCAN", "program": "dft", "energy_above_hull_meV_per_atom": 0, "magnetic_order": "none"}, "notes_on_the_results": {"notes": ["Every transition is moved up by 0.94 eV, which makes the least direct gap 7.91 eV, as in HSE06. That is also its band gap.", "The transition across r²SCAN's least direct gap, at Γ, is forbidden or nearly so: its Kane energy 2|p|²/m is under 0.01 eV. The first transition at that point whose mean Kane energy is 1 eV or more lies 0.12 eV higher.", "Up to 15 eV, the mean ε₂, smoothed by 0.1 eV, has a peak of 4.2 at 12.3 eV."]}, "run_times": {"this_property": ["HSE06 single point with band energies (48 atoms, 16 k-points, bands at 3 k-points): 75 s on 16 vCPUs (Intel Xeon).", "r²SCAN single point with independent-particle optics (48 atoms, 4×4×4 k-mesh, 260 bands, k·p interpolation between the k-points): 3.8 min on 4 vCPUs (Intel Xeon).", "r²SCAN single point with independent-particle optics (48 atoms, 4×4×4 k-mesh, 1 k-point for the optics, 87 empty bands): 89 s on 4 vCPUs (Intel Xeon).", "Together these used 41 vCPU-minutes."]}}